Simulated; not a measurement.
{"formula": "Nb3VS6", "space_group": "P6_322", "property": "electric field gradients and quadrupole couplings", "method": {"name": "r²SCAN", "program": "dft", "known_error": "In our tests on 74 crystals, none a known magnet or with a U, 83 quadrupole couplings lay typically 10% from the measured ones, but small ones can be far off, and in four salts with nearly degenerate d orbitals Fe's Mössbauer splittings were mostly 1.6 to 3 times too large."}, "notes": ["The gradients are for atoms at rest. Vzz is the tensor's principal value of largest size. A coupling is the size of eQVzz/h, for the isotope's tabulated quadrupole moment Q (Stone, IAEA, INDC(NDS)-0833, 2021). A site's number counts its element's sites in the structure's order.", "The gradients are those of the magnetic state, whose order, uneven filling of the orbitals or slight distortion can give a site a gradient or an asymmetry that the structure's symmetry forbids. Where it makes a site's atoms differ, the largest is given. An NQR line leaves out the hyperfine field of that order, which would split it.", "The remaining notes are on the crystal's structure and ground state.", "r²SCAN can give a metal moments that are too large, or that the real one lacks, and can choose the wrong order."], "caution": "Some of these results are doubtful; see the notes after them.", "structure": {"cell": {"a": 5.8, "c": 12.218}, "sites": [["Nb", "2a", 0, 0, 0], ["Nb", "4f", "1/3", "2/3", 0.5024], ["V", "2c", "1/3", "2/3", 0.25], ["S", "12i", 0.0032, 0.3346, 0.372]], "relaxed_in": "r²SCAN", "starting_structure": "a calculated one from the Materials Project"}, "values": {"sites": {"Nb1": {"Vzz_1e21_V_per_m2": -3.6, "asymmetry": 0.0, "Vzz_axis": "along c", "isotope": "93Nb", "quadrupole_coupling_size_MHz": 27.9, "highest_NQR_line_MHz": 4.64}, "Nb2": {"Vzz_1e21_V_per_m2": -3.88, "asymmetry": 0.0, "Vzz_axis": "along c", "isotope": "93Nb", "quadrupole_coupling_size_MHz": 30.0, "highest_NQR_line_MHz": 5.01}, "V": {"Vzz_1e21_V_per_m2": 1.88, "asymmetry": 0.0, "isotope": "51V", "quadrupole_coupling_size_MHz": 2.36, "highest_NQR_line_MHz": 0.506}, "S": {"Vzz_1e21_V_per_m2": 2.42, "asymmetry": 0.12, "isotope": "33S", "quadrupole_coupling_size_MHz": 4.06, "highest_NQR_line_MHz": 2.03}}}, "ground_state": {"method": "r²SCAN", "program": "dft", "energy_above_hull_meV_per_atom": 0, "magnetic_order": "antiferromagnetic", "kind_of_order_is_decided_in_this_method": false}, "notes_on_the_results": {"notes": ["By Löwdin's projections, Nb1's d orbitals hold 4.20 electrons, and dxy + dx²−y² − (dxz + dyz)/2 − dz² is +0.04, with z along the axis of Vzz; Nb2's d orbitals hold 4.19 electrons, and dxy + dx²−y² − (dxz + dyz)/2 − dz² is +0.03, with z along the axis of Vzz. These counts move charge from anions to cations, so they compare only between sites with like neighbours, and to about 0.03 electron. A positive imbalance makes Vzz more positive, but uneven p orbitals, which aren't counted, often outweigh it.", "At V and S, a coarser mesh of k-points may change the gradient by up to a quarter, or by 0.04 × 10²¹ V/m² where it is small.", "The remaining notes are on the crystal's structure and ground state.", "The magnetic order is undecided, since the lowest states are too close to rank with confidence.", "The ground state's bands, in r²SCAN, touch or overlap only slightly, and that functional can close a real gap."]}, "run_times": {"this_property": ["r²SCAN single point with electric field gradients, 2 runs (20 atoms, spin-polarised): 41 s (324 k-points) and 83 s (726 k-points) on 16 vCPUs (AMD EPYC).", "r²SCAN single point (20 atoms, 324 k-points, spin-polarised): 55 s on 16 vCPUs (AMD EPYC).", "Together these used 48 vCPU-minutes."]}}